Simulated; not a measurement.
{"formula": "PdPt3", "space_group": "I4/mmm", "property": "Bader charges", "method": {"name": "r²SCAN, with Bader's analysis of the density", "program": "our DFT code", "known_error": "In our tests on over 100 crystals, our DFT code's and VASP's mean charges of an element differed by 0.01 e in the median, and by about 0.3 e at most, in perchlorates, where our DFT code's match a calculation with all the electrons."}, "notes": ["A Bader charge is not an oxidation state: in a salt it's usually smaller, and in an alloy it also counts how the atoms share the space.", "Our own script averages the atoms' charges, and gives any maximum of the density on a bond between two like atoms of a non-metal or metalloid to those atoms.", "Electrons between the atoms, as in an electride, count as an atom's unless the density has a maximum there.", "The values leave out spin–orbit coupling."], "caution": "The crystal's structure or ground state is in some doubt; see the notes after the results.", "structure": {"cell": {"a": 3.936, "c": 7.845}, "sites": [["Pd", "2a", 0, 0, 0], ["Pt", "2b", 0, 0, 0.5], ["Pt", "4d", 0, 0.5, 0.25]], "relaxed_in": "r²SCAN", "starting_structure": "a calculated one from the Materials Project"}, "values": {"mean_charges_e": {"Pd": 0.17, "Pt": -0.06}, "mean_basin_volumes_Å3": {"Pd": 13.5, "Pt": 15.7}}, "ground_state": {"method": "r²SCAN", "program": "our DFT code", "energy_above_hull_meV_per_atom": 0, "magnetic_order": "ferromagnetic"}, "notes_on_the_results": {"notes": ["The remaining notes are on the crystal's structure and ground state.", "DFT often gives a metal weak moments that the real one lacks, so this one's may not be real.", "The moments vanish in a run with spin–orbit coupling, so the magnetic order that is given may exist only without it."]}, "run_times": {"this_property": ["Our DFT code, r²SCAN single point with Bader charges (4 atoms, 3,456 k-points, spin-polarised): 63 s on 4 vCPUs (AMD EPYC)."]}}